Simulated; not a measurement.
{"stack_from_the_bottom_up": "Ru(0001) | about 10 Å of melt-quenched W5Si3 | Ru(0001)", "subject": "The electrical resistance and the adhesion of a thin melt-quenched film between two conductors, as at the floor of a via in a chip's wiring.", "series": ["Conductors on both sides of about 10 Å of melt-quenched W5Si3 (what changes is the conductor)", "Liners between two crystals of Ru(0001) (what changes is the liner, which is one sheet, a film of about 1 nm, or a few such films)"], "method": {"structure": "Plane-wave PAW r²SCAN in our DFT code, at 0 K, with a smooth cutoff centred on 450 eV and no spin–orbit coupling. The slab has 168 atoms and 76 Å², with vacuum beyond it and a dipole correction. Its crystals share one plane lattice, at which each bulk was relaxed along the normal. Each lead's outer planes keep that bulk's spacing, and the upper ones move as one block. The rest was relaxed with 12 k-points in the plane and 0.2 eV of Gaussian smearing, without spin.", "search": "The film's atoms were placed at random and heated to 4250 K between frozen leads, at a chosen density, on the learned potential PET-MAD-XS. It was cooled at once or within up to 7 ps (with every mass set to 40 u), and then briefly warmed to 700 K with the leads and its thickness free. Of 45 such quenches, PET-MAD picked the lowest that kept both leads whole and were nowhere much ordered, or else the least ordered. r²SCAN relaxed 3, which can order one further, and its lowest is given. So they're small samples of a very fast quench, chosen against order, and neither the film's lowest form nor a deposited film.", "resistance": "Landauer transmission at zero bias between two semi-infinite perfect crystals, from plane-wave PAW DFT in our DFT code, in r²SCAN, PBEsol and LAK (the meta-GGA of Lebeda, Aschebrock and Kümmel), all on one structure. The junction's potential comes from a slab of 300 atoms, with about 15 Å or more of each crystal, k-points that span 38 Å or more, a Gaussian smearing of 0.1 eV and no search for lower electronic states. Each crystal's potential comes from a bulk run of its own. The plane waves fade out smoothly around 450 eV in r²SCAN, 360 eV in PBEsol and 570 eV in LAK. The conductance per area, G, is averaged over the electrons' energies at 300 K, with the atoms at rest, and is summed over 74 inequivalent k-points in r²SCAN, on a fixed mesh of 12×12. With G₁ and G₂ the perfect crystals' ballistic conductances, the specific resistance is 1/G − (1/G₁ + 1/G₂)/2, a formula that takes the arriving electrons' directions to be randomised. 1 fΩ m² is 10⁻¹⁵ Ω m².", "adhesion": "The stack is parted at the weakest rigid cut that was found, which may run through the film, along one of its faces or just inside a lead. The rigid work of separation leaves each half's atoms as they were. The potentials ranked 67 partings, and r²SCAN their best 3. The relaxed work is the same cut's, and is lowered by any energy that the quenched film frees by rearranging, so that cut or another may relax to much less. The whole film is also parted rigidly from each lead, which strips off any of its light atoms that have bonded to that lead, and can leave one with no neighbour. Each half keeps the stack's plane lattice, and for the relaxed work was shaken and relaxed by r²SCAN, with no search for reconstructions. The energies are single points with 24 k-points and 0.15 eV of smearing, extrapolated to none, each with a search for lower electronic states, which tries other magnetic orders in r²SCAN only. PBEsol and RPBE use r²SCAN's structures, scaled evenly to their own mean volume of the two leads."}, "checks_and_errors": {"resistance": "This method missed its lab check. On sharp joins of 27 pairs of elemental metals, the main method differed from the resistances measured in cold, mostly sputtered multilayers by a factor of 1.8 on average, with 16 too high, and several off by over threefold. A magnet counted by a quarter of the sum of its two spins' resistances. Without the 4 pairs that mix most in those samples the mean factor was 1.6. Where two pairs' measurements differ by over 75%, it ordered them rightly 83% of the time. Through a layer of h-BN it was many orders of magnitude under the one measurement, whose transferred sheet may not have been in clean contact. We found no usable measurement for a conducting liner, a residue or a compound's join. As a second code, SIESTA with TBtrans repeated 88 of our smaller junctions in PBEsol, on the same structures and by the same formula. Of those, 53 had a liner or residue, and 81 were drawn at random. It gave no result on 2 more. It hadn't finished 2 more. Our DFT code's whole resistance differed from SIESTA's by a median 1.9%, and by at most 17%.", "adhesion": "Works of adhesion missed our lab check, on 12 similar pairs, nearly all with Cu. Clean cells at 0 K differed from the measurements, most of which were made hot, by 99% of their size on average (10 too high).", "our_tests_of_these_stacks": "In 12 stacks without a quenched film, longer leads with refined k-points moved the resistance by under 4%, but by 9% through graphene, and in eight denser k-points moved the work by under 1%. The other samples show how much the arrangement matters. No wider repeat or slower quench was tried.", "limits": "Each sample is one small periodic patch, whose atoms are at rest. Semilocal functionals can make an oxide or a nitride conduct too well."}, "layers_in_r²SCAN": {"lower Ru": {"crystal": "hcp", "surface_cells": 12, "principal_strains_in_the_plane_percent": [0.0, 0.0], "strain_along_the_normal_percent": 0.0}, "W5Si3": {"atoms": {"W": 30, "Si": 18}, "atoms_per_nm2": 63.2, "range_of_their_heights_A": 8.05}, "upper Ru": {"crystal": "hcp", "surface_cells": 12, "principal_strains_in_the_plane_percent": [0.0, 0.0], "strain_along_the_normal_percent": 0.0, "least_angle_between_its_closest_rows_and_those_of_the_crystal_below_deg": 0}}, "resistance": {"by_method": {"r²SCAN": {"specific_resistance_fOhm_m2": 2.54, "conductance_per_fOhm_m2": 0.3197, "perfect_crystal's_ballistic_conductance_per_fOhm_m2": 1.69, "percent_of_channels_reflected": 81.1, "change_in_the_resistance_on_every_other_k_point_percent": -2.6}, "PBEsol": {"specific_resistance_fOhm_m2": 2.42, "conductance_per_fOhm_m2": 0.3316, "perfect_crystal's_ballistic_conductance_per_fOhm_m2": 1.68, "percent_of_channels_reflected": 80.3, "change_in_the_resistance_on_every_other_k_point_percent": -2.2}, "LAK": {"specific_resistance_fOhm_m2": 2.65, "conductance_per_fOhm_m2": 0.3085, "perfect_crystal's_ballistic_conductance_per_fOhm_m2": 1.7, "percent_of_channels_reflected": 81.8, "change_in_the_resistance_on_every_other_k_point_percent": -2.9}}, "range_across_methods_as_percent_of_their_mean": 9.1, "what_it_adds_to_a_via_of_10_by_10_nm_in_r²SCAN_ohm": 25.4}, "adhesion": {"the weakest cut": {"rigid_work_of_separation_J_m2": {"r²SCAN": 4.91, "PBEsol": 5.13, "RPBE": 4.3}, "relaxed_work_of_separation_J_m2": {"r²SCAN": 3.85, "PBEsol": 4.13, "RPBE": 3.35}, "where": "The cut leaves 7 W + 5 Si of the film below it and 23 W + 13 Si above.", "work_functions_of_the_relaxed_faces_in_r²SCAN_eV": {"lower half": 4.43, "upper half": 4.78}}, "lower Ru | W5Si3": {"rigid_work_of_parting_the_whole_film_from_that_lead_J_m2": {"r²SCAN": 5.25, "PBEsol": 5.54, "RPBE": 4.53}}, "W5Si3 | upper Ru": {"rigid_work_of_parting_the_whole_film_from_that_lead_J_m2": {"r²SCAN": 5.17, "PBEsol": 5.46, "RPBE": 4.45}}}, "other_samples": [{"r²SCAN_energy_over_the_given_form_J_m2": 0.084, "r²SCAN_specific_resistance_fOhm_m2": 2.94, "r²SCAN_rigid_work_of_separation_J_m2": 5.04, "r²SCAN_relaxed_work_of_separation_J_m2": 4.7, "notes": ["At least part of the film has crystallised.", "The cut parts the whole film cleanly from the lower lead.", "As the halves relaxed, none of the film's 48 atoms moved by over 0.5 Å, and the furthest went 0.2 Å."]}, {"r²SCAN_energy_over_the_given_form_J_m2": 0.134, "r²SCAN_specific_resistance_fOhm_m2": 2.41, "r²SCAN_rigid_work_of_separation_J_m2": 4.6, "r²SCAN_relaxed_work_of_separation_J_m2": 3.28, "notes": ["The film is partly ordered.", "The cut leaves 23 W + 13 Si of the film below it and 7 W + 5 Si above.", "As the halves relaxed, 3 of the film's 48 atoms moved by over 0.5 Å, and the furthest went 0.8 Å."]}], "with_copper_for_comparison": {"Cu(111) | about 10 Å of melt-quenched W5Si3 | Cu(111)": {"specific_resistance_fOhm_m2": {"r²SCAN": 2.49, "PBEsol": 2.44, "LAK": 2.54}, "rigid_work_of_separation_J_m2": {"r²SCAN": 2.95, "PBEsol": 3.19, "RPBE": 2.32}, "notes": ["The cut parts the whole film cleanly from the lower lead."]}}, "bonds_and_charges_in_r²SCAN": {"W5Si3": {"its_atoms": {"Si": {"atoms": 18, "mean_bader_charge_e": -0.06}, "W": {"atoms": 30, "mean_bader_charge_e": 0.22}}, "their_neighbours": {"Si-Si": {"shortest_A": 2.37, "within_2.66_A": {"for_each_atom": 0.8, "mean_A": 2.55}}, "Si-Ru": {"shortest_A": 2.33, "within_3.07_A": {"for_each_atom": 1.8, "mean_A": 2.47}}, "Si-W": {"shortest_A": 2.44, "within_3.07_A": {"for_each_atom": 5.5, "mean_A": 2.65}}, "W-Si": {"shortest_A": 2.44, "within_3.07_A": {"for_each_atom": 3.3, "mean_A": 2.65}}, "W-Ru": {"shortest_A": 2.6, "within_3.48_A": {"for_each_atom": 1.3, "mean_A": 2.82}}, "W-W": {"shortest_A": 2.54, "within_3.48_A": {"for_each_atom": 8.1, "mean_A": 2.91}}}, "the_leads'_atoms_that_it_touches_beyond_that_range": {"Ru": {"atoms": 24, "mean_bader_charge_e": -0.24}}}, "the leads' deeper relaxed planes": {"lower Ru": {"Ru": {"atoms": 24, "mean_bader_charge_e": 0.0}}, "upper Ru": {"Ru": {"atoms": 24, "mean_bader_charge_e": 0.01}}}, "net_bader_charge_e_per_nm2": {"lower Ru": -3.5, "W5Si3": 7.4, "upper Ru": -3.9}}, "notes": ["The film is disordered, apart from any layering: in its most ordered slice of 16 heavy atoms, the strongest Bragg peak off the normal has 0.83 of a lattice's amplitude, against 0.70 for random places.", "As the halves relaxed, 8 of the film's 48 atoms moved by over 0.5 Å, and the furthest went 0.9 Å."], "structure": {"about": "The relaxed slab. Its first 24 atoms and its next 24 are perfect crystal, which the lower and the upper lead continue.", "cell_A": [[9.3677, 0.0, 0.0], [-4.6838, 8.1127, 0.0], [0.0, 0.0, 42.0]], "atoms_A": [["Ru", 0.0, 0.0, 8.631], ["Ru", 0.0, 2.704, 8.631], ["Ru", 0.0, 5.408, 8.631], ["Ru", 4.684, 0.0, 8.631], ["Ru", 4.684, 2.704, 8.631], ["Ru", 4.684, 5.408, 8.631], ["Ru", -2.342, 6.761, 8.631], ["Ru", 2.342, 1.352, 8.631], ["Ru", 2.342, 4.056, 8.631], ["Ru", 2.342, 6.761, 8.631], ["Ru", 7.026, 1.352, 8.631], ["Ru", -2.342, 4.056, 8.631], ["Ru", -3.903, 6.761, 6.5], ["Ru", 0.781, 1.352, 6.5], ["Ru", 0.781, 4.056, 6.5], ["Ru", 0.781, 6.761, 6.5], ["Ru", 5.464, 1.352, 6.5], ["Ru", 5.464, 4.056, 6.5], ["Ru", -1.561, 5.408, 6.5], ["Ru", 3.123, 0.0, 6.5], ["Ru", 3.123, 2.704, 6.5], ["Ru", 3.123, 5.408, 6.5], ["Ru", 7.806, 0.0, 6.5], ["Ru", -1.561, 2.704, 6.5], ["Ru", 5.11, 5.508, 32.875], ["Ru", 5.11, 2.804, 32.875], ["Ru", 5.11, 0.099, 32.875], ["Ru", 0.426, 5.508, 32.875], ["Ru", 0.426, 2.804, 32.875], ["Ru", 0.426, 0.099, 32.875], ["Ru", 2.768, 6.86, 32.875], ["Ru", 2.768, 4.156, 32.875], ["Ru", 2.768, 1.451, 32.875], ["Ru", -1.915, 6.86, 32.875], ["Ru", -1.915, 4.156, 32.875], ["Ru", 7.452, 1.451, 32.875], ["Ru", 5.891, 4.156, 35.006], ["Ru", 5.891, 1.451, 35.006], ["Ru", 1.207, 6.86, 35.006], ["Ru", 1.207, 4.156, 35.006], ["Ru", 1.207, 1.451, 35.006], ["Ru", -3.477, 6.86, 35.006], ["Ru", 3.549, 5.508, 35.006], ["Ru", 3.549, 2.804, 35.006], ["Ru", 3.549, 0.099, 35.006], ["Ru", -1.135, 5.508, 35.006], ["Ru", -1.135, 2.804, 35.006], ["Ru", 8.233, 0.099, 35.006], ["Ru", 5.431, 6.778, 15.099], ["Ru", 0.771, 1.306, 15.0], ["Ru", 0.801, 4.112, 15.042], ["Ru", 0.739, 6.76, 15.111], ["Ru", 5.437, 1.354, 14.911], ["Ru", 5.485, 4.075, 15.014], ["Ru", -1.532, 5.379, 15.067], ["Ru", -1.526, 8.094, 14.944], ["Ru", 3.092, 2.732, 15.001], ["Ru", 3.125, 5.395, 15.117], ["Ru", 3.17, 8.098, 14.983], ["Ru", -1.569, 2.737, 14.95], ["Ru", -4.673, 8.098, 12.87], ["Ru", 0.015, 2.715, 12.877], ["Ru", -0.001, 5.414, 12.882], ["Ru", 0.005, 8.101, 12.853], ["Ru", 4.677, 2.728, 12.866], ["Ru", 4.669, 5.418, 12.9], ["Ru", -2.355, 6.735, 12.909], ["Ru", 2.336, 1.348, 12.878], ["Ru", 2.329, 4.074, 12.899], ["Ru", 2.329, 6.747, 12.904], ["Ru", 7.028, 1.341, 12.858], ["Ru", -2.347, 4.07, 12.865], ["Ru", -3.906, 6.755, 10.76], ["Ru", 0.779, 1.352, 10.759], ["Ru", 0.783, 4.06, 10.753], ["Ru", 0.783, 6.755, 10.761], ["Ru", 5.462, 1.353, 10.743], ["Ru", 5.461, 4.065, 10.754], ["Ru", -1.563, 5.412, 10.758], ["Ru", 3.116, -0.005, 10.756], ["Ru", 3.114, 2.708, 10.759], ["Ru", 3.12, 5.408, 10.764], ["Ru", 7.806, -0.008, 10.755], ["Ru", -1.56, 2.708, 10.76], ["Ru", 5.817, 4.143, 26.55], ["Ru", 5.904, 1.47, 26.329], ["Ru", 1.238, 6.949, 26.524], ["Ru", 1.241, 4.161, 26.58], ["Ru", 1.264, 1.406, 26.5], ["Ru", -3.402, 6.833, 26.397], ["Ru", 3.522, 5.472, 26.442], ["Ru", 3.533, 2.815, 26.503], ["Ru", 3.554, 0.051, 26.349], ["Ru", -1.131, 5.544, 26.543], ["Ru", -1.175, 2.76, 26.582], ["Ru", 8.209, 0.136, 26.446], ["Ru", 5.092, 5.538, 28.604], ["Ru", 5.105, 2.787, 28.635], ["Ru", 5.097, 0.131, 28.607], ["Ru", 0.431, 5.527, 28.625], ["Ru", 0.428, 2.792, 28.647], ["Ru", 0.426, 0.09, 28.592], ["Ru", 2.774, 6.862, 28.608], ["Ru", 2.779, 4.147, 28.656], ["Ru", 2.78, 1.437, 28.623], ["Ru", -1.924, 6.874, 28.623], ["Ru", -1.929, 4.163, 28.646], ["Ru", 7.422, 1.435, 28.65], ["Ru", 5.88, 4.16, 30.75], ["Ru", 5.886, 1.449, 30.751], ["Ru", 1.206, 6.867, 30.75], ["Ru", 1.205, 4.16, 30.755], ["Ru", 1.206, 1.444, 30.745], ["Ru", -3.478, 6.862, 30.743], ["Ru", 3.549, 5.513, 30.75], ["Ru", 3.546, 2.799, 30.755], ["Ru", 3.55, 0.096, 30.741], ["Ru", -1.138, 5.513, 30.748], ["Ru", -1.141, 2.8, 30.755], ["Ru", 8.237, 0.098, 30.748], ["Si", 2.862, 2.738, 21.803], ["Si", 1.556, 2.187, 18.865], ["W", 1.187, 4.21, 20.342], ["W", 6.0, 3.489, 19.9], ["W", 3.806, 5.035, 21.956], ["Si", -2.012, 4.128, 24.776], ["W", 0.617, 7.198, 19.715], ["W", 4.951, 2.938, 24.225], ["Si", 0.605, 5.641, 24.705], ["Si", -0.004, 2.733, 16.878], ["Si", 5.123, 5.48, 24.447], ["Si", 4.628, 2.774, 16.937], ["Si", 3.613, 4.008, 19.528], ["W", 3.446, 0.243, 21.748], ["W", -0.336, 4.14, 22.814], ["W", 4.64, 5.342, 17.378], ["Si", 0.351, 2.766, 24.811], ["Si", -2.406, 6.628, 16.991], ["W", 2.948, 6.801, 24.233], ["W", 2.863, 8.069, 21.891], ["W", -1.603, 6.5, 23.874], ["W", 2.28, 6.898, 17.194], ["Si", 4.52, 1.498, 19.662], ["W", 5.23, 0.138, 24.083], ["W", 7.086, 1.131, 19.206], ["W", 3.054, 6.497, 19.676], ["W", -1.362, 5.768, 20.83], ["Si", 2.868, 1.318, 24.366], ["Si", 2.384, 1.272, 16.839], ["Si", 0.387, 0.128, 24.566], ["W", -0.037, 5.451, 17.617], ["W", 0.32, 0.575, 20.243], ["W", 7.467, 1.692, 23.986], ["W", -2.003, 8.047, 19.05], ["W", -3.801, 7.006, 22.389], ["Si", -0.911, 3.624, 19.252], ["W", 5.59, 6.097, 19.797], ["W", 4.701, 0.224, 17.262], ["W", 7.01, 3.938, 17.304], ["W", 2.24, 4.078, 17.363], ["W", 2.491, 4.03, 24.081], ["W", 0.818, 1.676, 22.596], ["W", 1.051, 6.219, 22.206], ["W", 0.008, 0.063, 17.512], ["Si", -1.368, 2.385, 21.356], ["W", 6.407, 4.249, 22.375], ["Si", 7.053, 1.364, 16.765], ["Si", 5.592, 1.706, 21.949]]}, "run_times": ["r²SCAN relaxation of a bulk crystal, in our DFT code (2 atoms): 7 s on 8 vCPUs (AMD EPYC).", "r²SCAN relaxation of the bulk crystals on their common plane lattice, in our DFT code (2 atoms): 12 s on 16 vCPUs (AMD EPYC).", "melting and quenching of the film with the learned potentials PET-MAD-XS and PET-MAD (168 atoms): 860 s on 16 vCPUs (Intel Xeon).", "r²SCAN relaxation of the stack, in our DFT code, 3 runs (168 atoms): 38 to 80 s each on one H200.", "r²SCAN single point, in our DFT code, 25 runs (48 to 168 atoms): 34 to 190 s each on one H200.", "search for the weakest rigid cut with the learned potentials PET-MAD-XS and PET-MAD, 3 runs (168 atoms): 64 to 77 s each on 16 vCPUs (AMD EPYC, Intel Xeon).", "r²SCAN relaxation of one of the parted halves, in our DFT code, 6 runs (60 to 108 atoms): 9 to 22 s each on one H200.", "PBEsol relaxation of a bulk crystal, in our DFT code (2 atoms): 10 s on 8 vCPUs (AMD EPYC).", "PBEsol single point, in our DFT code, 9 runs (60 to 168 atoms): 16 to 46 s each on one H200.", "RPBE relaxation of a bulk crystal, in our DFT code (2 atoms): 7 s on 8 vCPUs (AMD EPYC).", "RPBE single point, in our DFT code, 9 runs (60 to 168 atoms): 17 to 49 s each on one H200.", "r²SCAN transmission in our DFT code, 3 runs (300 atoms): 174 to 181 s each on one H200.", "PBEsol transmission in our DFT code (300 atoms): 142 s on one H200.", "LAK transmission in our DFT code (300 atoms): 195 s on one H200."]}